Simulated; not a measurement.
{"formula": "La2O2(SO4)", "space_group": "C2/c", "property": "relaxed structure and ground state", "method": {"name": "vdW-DF2", "program": "VASP 6.6.1", "in_general": "The crystal is relaxed with density functional theory in VASP, a plane-wave PAW code, using vdW-DF2, a nonlocal van der Waals functional, with spin. DFT starts from a learned potential's guess (PET-MAD or PET-OMat) where that lies near the starting structure, and from the starting structure too where the guess goes far. A few collinear magnetic orders are tried wherever a moment survives, and the relaxation keeps the starting symmetry unless such an order lowers it. All this is at 0 K, for perfectly ordered crystals, without zero-point energy, spin–orbit coupling or a Hubbard U. VASP gives the energies, forces and stresses, and our own optimiser moves the atoms and the cell, with the stress corrected for the finite cutoff."}, "structure": {"cell": {"a": 14.674, "b": 4.386, "c": 8.585, "beta": 107.23}, "sites": [["La", "8f", 0.1673, 0.0058, 0.0832], ["S", "4e", 0, 0.4435, 0.25], ["O", "8f", 0.0008, 0.2406, 0.3934], ["O", "8f", 0.0887, 0.3653, 0.7936], ["O", "8f", 0.2473, 0.4871, 0.6236]], "relaxed_in": "vdW-DF2", "starting_structure": "a calculated one from the Materials Project", "before_relaxation": {"space_group": "C2/c", "cell": {"a": 14.371, "b": 4.28, "c": 8.373, "beta": 107.07}, "sites": [["La", "8f", 0.1673, 0.0059, 0.0836], ["S", "4e", 0, 0.442, 0.25], ["O", "8f", 0.0009, 0.2387, 0.3939], ["O", "8f", 0.0887, 0.3661, 0.7932], ["O", "8f", 0.2473, 0.4868, 0.6236]]}}, "values": {"volume_Å3_per_atom": 14.66, "density_g_per_cm3": 5.11, "formation_energy_eV_per_atom": -2.902, "band_gap_eV": 4.38, "least_direct_gap_eV": 4.49, "magnetic_order": "none"}, "notes_on_the_results": {"notes": ["Relaxed La₂O₂(SO₄): space group C2/c, 18 atoms in the primitive cell, 14.66 Å³ per atom, 5.11 g/cm³", "Neighbours: La has 8 O at 2.44 to 2.91 Å [1 more O at 3.47 Å]. S has 4 O (2 at 1.50 and 2 at 1.52 Å). O1 has 1 S at 1.52 Å and 2 La at 2.73 Å. O2 has 1 S at 1.50 Å and 2 La at 2.88 and 2.91 Å. O3 has 4 La (1 at 2.44, 2 at 2.46 and 1 at 2.49 Å). The shortest La–La distance is 3.82 Å.", "Formation energy: −2.902 eV per atom, from double hcp La (space group P6_3/mmc), orthorhombic S₈ (space group Fddd) and O₂ molecules.", "Magnetism: no moments survive from a start with parallel spins.", "Band gap (vdW-DF2): 4.38 eV, indirect, from a point near k = (0.69, 0.29, −0.4) to Γ. The least direct gap is 4.49 eV, at a point near k = (0.44, 0.32, −0.25). Here k is in the reciprocal axes of the conventional cell."]}, "run_times": {"this_calculation": ["VASP, vdW-DF2 single point, 2 runs (18 atoms): 50 s (24 k-points, spin-polarised, light settings) and 2.0 min (80 k-points) on 32 vCPUs.", "The learned potential PET-OMat, finite-difference Hessian to precondition DFT's relaxation (18 atoms): 9 s on 4 vCPUs (AMD EPYC).", "VASP, vdW-DF2 relaxation (18 atoms, 24 k-points, 4 steps): 4.4 min on 32 vCPUs (AMD EPYC).", "VASP, vdW-DF2 single point with band energies (18 atoms, 36 k-points, bands at 164 k-points): 6.3 min on 32 vCPUs (AMD EPYC).", "Together these used 7.2 vCPU-hours."]}}